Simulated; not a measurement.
{"material": "amorphous Be₀.₅Zr₀.₅O₁.₀₉N₀.₂₇ on monolayer WS₂", "family": "amorphous insulators on monolayer channels", "design": {"channel": "WS2", "host": "Zr", "guest": "Be", "share": 0.5, "nitrogen": 0.2}, "what": "one periodic stack of amorphous Be₀.₅Zr₀.₅O₁.₀₉N₀.₂₇ and monolayer WS₂, with two interfaces", "formula": "Be28W12Zr28H8N16O64S24", "method": "A stack is periodic, with one perfect trigonal prismatic sheet of 12 formula units between the two faces of a film of the insulator. The film was melted and quenched alone by the learned potential PET-MAD, with every mass set to 25 u, and four hydrogens on each face, which extra anions balance (two H₂O in an oxide). Restraints kept it within 21 Å, the anions apart, and each hydrogen on an anion near its face. That potential, with D3's dispersion, laid the sheet on the film and set the stack's height. Then r²SCAN+rVV10 relaxed its atoms for up to about eight steps at Γ, and r²SCAN at one other k-point lined up the sheet and the film's middle by the potentials at their atoms. The insulator's edges are medians over 6 cells of the glass alone, which PET-MAD quenched and r²SCAN relaxed. They are from PBE0 with 1/ε∞ of exact exchange, in one snapshot of PET-MAD's zero-point and 300 K vibrations. The sheet is cut from the 2H crystal, as r²SCAN+rVV10 relaxes that. Its edges are the free sheet's in HSE06, each moved as spin–orbit coupling moves r²SCAN's. The code is our DFT code, but for the crystal, the spin–orbit shifts and the glass's ε∞, which are VASP's.", "check_against_measurements": {"summary": "This method failed its check, against 20 barriers for holes by photoemission on MoS₂ and WS₂ of one or more layers. A change of insulator was 1.31 eV off (root mean square), where 0.5 was allowed and predicting no change gives 1.28. The values were 1.0 eV off, and the worst, one each of TiO₂ and ZnO, 2.5 eV. Three changes of channel on silica were 0.95 eV off, against 0.57. Six conduction edges by internal photoemission were from 0.4 eV too low to 1.4 eV too high. These figures are from before hydrogen was tethered to the anions in the melt. The channel's gap, which the barrier for electrons subtracts, is unchecked, as are the density, the permittivity and the bonds.", "properties": {}}, "caveats": ["The barriers rest on the dipoles of the film's faces, which the potential and the assumed amount of hydrogen set, and the standard errors leave that out. The potential feels no long-range field, and nothing keeps a film unpolarised. So a stack's barriers are for the film's middle, between faces whose own can differ by 2 eV. An insulator that is grown on a sheet may meet it quite differently, and its screening of the sheet's gap isn't included.", "A stack has a gap if r²SCAN gives it over 0.3 eV at its one k-point. The others are averaged in, and the mean is unsound if they are the majority.", "By our own rule, a cell is partly crystallised if its cations' strongest Bragg peak is over half a perfect crystal's. Glassy ones have 0.15 to 0.4 of it, and some lie between.", "The hybrid's gaps of these glasses can miss those of real films by about 2 eV either way. Silica's is 9.9 eV against a measured 8.9 (Afanas'ev and Stesmans, 2000).", "The quick quench leaves defects in some films, such as molecules of water, or silicon with under four anions."], "against_photoemission": "This very pair wasn't compared. In the check's ZrO₂ on monolayer WS₂, the barrier for holes is 0.57 eV below one group's measured value. Nitrogen moves the valence edge, and this design may miss by another amount.", "this_stack": {"electron_barrier_ev": 1.418, "hole_barrier_ev": 1.107, "r2scan_gap_at_one_k_point_ev": 1.799}, "mean_of_all_stacks": {"electron_barrier_ev": 1.713, "hole_barrier_ev": 0.813, "percent_with_a_gap": 100.0}, "partly_crystallised": false, "strongest_bragg_peak_of_the_cations": 0.161, "closest_pair_across_without_hydrogen": {"atoms": "S–O", "angstrom": 2.91}, "hydrogens_on_no_anion": 0, "oxygens_with_two_or_more_hydrogens": 0, "quench_ps": 15.0, "structure_from_learned_potential": {"lattice_angstrom": [[10.97, 0.0, 0.0], [-5.485, 9.5, 0.0], [0.0, 0.0, 24.012]], "sites_fractional": [["W", 0.1282, 0.6388, 0.0573], ["S", 0.7958, 0.3067, 0.9926], ["S", 0.7976, 0.3062, 0.1222], ["W", 0.2944, 0.972, 0.0571], ["S", 0.9611, 0.6395, 0.9929], ["S", 0.9623, 0.6387, 0.1233], ["W", 0.1292, 0.1391, 0.0583], ["S", 0.7954, 0.8058, 0.9939], ["S", 0.7955, 0.8071, 0.1241], ["W", 0.2955, 0.4721, 0.0584], ["S", 0.9622, 0.1387, 0.9927], ["S", 0.9636, 0.1413, 0.1225], ["W", 0.462, 0.8064, 0.058], ["S", 0.1306, 0.473, 0.9925], ["S", 0.129, 0.4729, 0.1225], ["W", 0.4612, 0.3051, 0.058], ["S", 0.1274, 0.9721, 0.9929], ["S", 0.1296, 0.973, 0.1235], ["W", 0.6294, 0.6398, 0.0592], ["S", 0.2951, 0.3056, 0.9935], ["S", 0.2961, 0.306, 0.1235], ["W", 0.7957, 0.9729, 0.0584], ["S", 0.4626, 0.6393, 0.9942], ["S", 0.4618, 0.6401, 0.1236], ["W", 0.6293, 0.1398, 0.0576], ["S", 0.2959, 0.8057, 0.9922], ["S", 0.2937, 0.8053, 0.1216], ["W", 0.7961, 0.4725, 0.0582], ["S", 0.4627, 0.14, 0.9924], ["S", 0.4603, 0.1375, 0.1218], ["W", 0.962, 0.8061, 0.0587], ["S", 0.6286, 0.4729, 0.9936], ["S", 0.6281, 0.4704, 0.1238], ["W", 0.963, 0.3065, 0.0573], ["S", 0.6296, 0.973, 0.9928], ["S", 0.6277, 0.9737, 0.1228], ["O", 0.4877, 0.7065, 0.6664], ["O", 0.3208, 0.3564, 0.5622], ["Be", 0.4708, 0.1782, 0.7733], ["Be", 0.7101, 0.6774, 0.8348], ["O", 0.6507, 0.519, 0.8198], ["Be", 0.7222, 0.6721, 0.2953], ["O", 0.9233, 0.3503, 0.6469], ["Zr", 0.2715, 0.329, 0.809], ["Zr", 0.1442, 0.4157, 0.3044], ["O", 0.8124, 0.1816, 0.5481], ["Zr", 0.2204, 0.3867, 0.489], ["Be", 0.537, 0.4943, 0.8665], ["Zr", 0.8591, 0.1482, 0.6765], ["O", 0.5255, 0.1353, 0.3307], ["Be", 0.3343, 0.6049, 0.3916], ["Zr", 0.5843, 0.4569, 0.737], ["O", 0.4565, 0.4233, 0.6632], ["O", 0.3491, 0.923, 0.6754], ["O", 0.3593, 0.2193, 0.7645], ["O", 0.908, 0.2328, 0.7594], ["O", 0.2166, 0.3552, 0.2432], ["Zr", 0.2428, 0.7579, 0.3011], ["O", 0.0716, 0.0386, 0.3082], ["N", 0.3293, 0.0823, 0.5246], ["N", 0.7841, 0.0485, 0.2427], ["Be", 0.7801, 0.6143, 0.6556], ["O", 0.1047, 0.9081, 0.5916], ["Zr", 0.9815, 0.9905, 0.4667], ["O", 0.3838, 0.3555, 0.4516], ["N", 0.8474, 0.9174, 0.4005], ["O", 0.006, 0.4921, 0.3678], ["O", 0.1638, 0.3224, 0.7185], ["Zr", 0.8875, 0.0209, 0.7933], ["Be", 0.8325, 0.7798, 0.3664], ["Be", 0.9708, 0.2385, 0.5681], ["O", 0.7613, 0.0587, 0.8508], ["N", 0.4877, 0.9201, 0.5857], ["O", 0.075, 0.1966, 0.4657], ["Be", 0.1851, 0.1424, 0.3458], ["O", 0.1948, 0.7289, 0.5743], ["O", 0.7573, 0.6468, 0.7163], ["O", 0.6265, 0.7405, 0.5481], ["O", 0.6613, 0.9779, 0.3408], ["Zr", 0.9516, 0.9414, 0.6215], ["O", 0.7327, 0.553, 0.2659], ["Zr", 0.0371, 0.7505, 0.5298], ["N", 0.3694, 0.2067, 0.2671], ["N", 0.0736, 0.7787, 0.2809], ["O", 0.7442, 0.9537, 0.6351], ["O", 0.7005, 0.0028, 0.7411], ["O", 0.2582, 0.4945, 0.6386], ["O", 0.9177, 0.5246, 0.5736], ["O", 0.7031, 0.4493, 0.6539], ["Zr", 0.2234, 0.2836, 0.6405], ["Be", 0.3515, 0.7892, 0.5485], ["O", 0.51, 0.1772, 0.4476], ["Be", 0.8599, 0.614, 0.4407], ["O", 0.5855, 0.5006, 0.5683], ["Be", 0.2887, 0.2947, 0.2764], ["Be", 0.3561, 0.9016, 0.7795], ["O", 0.5037, 0.2369, 0.6048], ["O", 0.7607, 0.3016, 0.8554], ["Be", 0.8031, 0.5063, 0.5287], ["Be", 0.9337, 0.3251, 0.3803], ["Zr", 0.8811, 0.042, 0.3152], ["Be", 0.373, 0.3036, 0.3875], ["O", 0.6902, 0.349, 0.5262], ["O", 0.3771, 0.7847, 0.7506], ["Zr", 0.9272, 0.5774, 0.3052], ["O", 0.3506, 0.6281, 0.5359], ["O", 0.081, 0.3869, 0.549], ["Be", 0.0761, 0.7729, 0.4117], ["O", 0.3079, 0.6141, 0.3305], ["Be", 0.7834, 0.1713, 0.4817], ["Be", 0.3829, 0.1296, 0.3253], ["O", 0.3896, 0.3781, 0.8732], ["Zr", 0.6042, 0.0479, 0.267], ["O", 0.2315, 0.107, 0.6632], ["N", 0.4067, 0.8854, 0.2494], ["N", 0.0139, 0.1628, 0.6183], ["Be", 0.6244, 0.5142, 0.3816], ["O", 0.6116, 0.6533, 0.8844], ["O", 0.6631, 0.6577, 0.3568], ["Zr", 0.5326, 0.9103, 0.6748], ["O", 0.8862, 0.9543, 0.5398], ["Zr", 0.1621, 0.0326, 0.7443], ["Zr", 0.4579, 0.5832, 0.5929], ["O", 0.6206, 0.2914, 0.7559], ["O", 0.4327, 0.5045, 0.7628], ["Zr", 0.6627, 0.286, 0.3935], ["O", 0.2948, 0.1184, 0.3787], ["Zr", 0.6988, 0.1703, 0.7923], ["O", 0.6248, 0.2117, 0.2224], ["Zr", 0.3205, 0.9842, 0.4477], ["O", 0.3485, 0.8289, 0.4836], ["Be", 0.2391, 0.7888, 0.711], ["O", 0.2629, 0.3086, 0.3428], ["Zr", 0.3118, 0.5777, 0.722], ["Be", 0.0638, 0.3468, 0.759], ["Zr", 0.7385, 0.3093, 0.6052], ["O", 0.7619, 0.3583, 0.3177], ["Be", 0.0142, 0.882, 0.2898], ["N", 0.8286, 0.6553, 0.5044], ["Be", 0.084, 0.5518, 0.4241], ["N", 0.094, 0.1167, 0.8081], ["O", 0.0239, 0.6302, 0.4562], ["N", 0.9479, 0.9503, 0.7144], ["O", 0.2039, 0.8757, 0.7627], ["Be", 0.5531, 0.398, 0.6222], ["O", 0.9236, 0.7062, 0.3814], ["N", 0.1019, 0.8959, 0.462], ["O", 0.1578, 0.6324, 0.6887], ["O", 0.8086, 0.8098, 0.8036], ["O", 0.8201, 0.7245, 0.6111], ["Be", 0.3437, 0.6799, 0.472], ["O", 0.6709, 0.1415, 0.6592], ["Zr", 0.3348, 0.0242, 0.6035], ["Be", 0.7242, 0.6653, 0.5516], ["O", 0.4669, 0.6998, 0.4272], ["Zr", 0.4727, 0.2876, 0.5146], ["O", 0.4765, 0.0483, 0.7952], ["N", 0.9778, 0.2409, 0.3409], ["O", 0.719, 0.4812, 0.4195], ["O", 0.524, 0.3697, 0.3545], ["O", 0.8493, 0.8205, 0.2966], ["O", 0.8235, 0.2691, 0.4304], ["Zr", 0.6451, 0.8718, 0.4079], ["N", 0.077, 0.5419, 0.2617], ["Be", 0.8362, 0.7936, 0.7405], ["N", 0.1775, 0.4655, 0.798], ["Zr", 0.0987, 0.535, 0.6094], ["O", 0.2274, 0.8245, 0.3814], ["N", 0.2142, 0.5319, 0.4387], ["Zr", 0.5979, 0.3373, 0.2702], ["Zr", 0.6721, 0.9414, 0.555], ["O", 0.686, 0.0079, 0.4711], ["H", 0.339, 0.1459, 0.2323], ["H", 0.8395, 0.0951, 0.2077], ["H", 0.0819, 0.5579, 0.2199], ["H", 0.3697, 0.8903, 0.2108], ["H", 0.1597, 0.5155, 0.8298], ["H", 0.7853, 0.1021, 0.8871], ["H", 0.7463, 0.3816, 0.8535], ["H", 0.5868, 0.7024, 0.9109]]}, "structure_after_r2scan": {"lattice_angstrom": [[10.97, 0.0, 0.0], [-5.485, 9.5, 0.0], [0.0, 0.0, 24.012]], "sites_fractional": [["W", 0.1001, 0.5572, 0.0565], ["S", 0.7672, 0.2246, 0.9905], ["S", 0.7692, 0.2242, 0.1206], ["W", 0.267, 0.8912, 0.0563], ["S", 0.9338, 0.5586, 0.9915], ["S", 0.9334, 0.5569, 0.1224], ["W", 0.1014, 0.0579, 0.0562], ["S", 0.7687, 0.725, 0.9925], ["S", 0.7676, 0.7257, 0.1229], ["W", 0.2668, 0.3909, 0.0569], ["S", 0.9338, 0.0564, 0.9906], ["S", 0.9355, 0.0587, 0.1213], ["W", 0.4336, 0.7247, 0.0572], ["S", 0.1017, 0.392, 0.9906], ["S", 0.0995, 0.39, 0.1218], ["W", 0.433, 0.2244, 0.0562], ["S", 0.1001, 0.8904, 0.9912], ["S", 0.102, 0.8924, 0.1223], ["W", 0.6006, 0.5588, 0.0574], ["S", 0.2669, 0.2248, 0.991], ["S", 0.2668, 0.2246, 0.1221], ["W", 0.7674, 0.8915, 0.057], ["S", 0.4335, 0.5582, 0.9924], ["S", 0.4329, 0.5576, 0.1228], ["W", 0.6008, 0.058, 0.0561], ["S", 0.2674, 0.7241, 0.9913], ["S", 0.2659, 0.7241, 0.122], ["W", 0.7675, 0.3909, 0.0564], ["S", 0.4337, 0.0581, 0.9907], ["S", 0.4339, 0.0582, 0.1211], ["W", 0.9345, 0.725, 0.0575], ["S", 0.6006, 0.3926, 0.9915], ["S", 0.5999, 0.3907, 0.1219], ["W", 0.9348, 0.2247, 0.0554], ["S", 0.6002, 0.8901, 0.9912], ["S", 0.6005, 0.8923, 0.1223], ["O", 0.4965, 0.7271, 0.6672], ["O", 0.3302, 0.3785, 0.5627], ["Be", 0.48, 0.1996, 0.7752], ["Be", 0.7104, 0.7001, 0.8342], ["O", 0.6532, 0.5416, 0.8215], ["Be", 0.7276, 0.6933, 0.2956], ["O", 0.9288, 0.3703, 0.648], ["Zr", 0.2768, 0.3489, 0.8095], ["Zr", 0.1492, 0.4341, 0.3022], ["O", 0.8206, 0.2025, 0.5473], ["Zr", 0.2282, 0.4088, 0.4898], ["Be", 0.5345, 0.5208, 0.8645], ["Zr", 0.865, 0.1682, 0.6766], ["O", 0.5335, 0.1558, 0.3324], ["Be", 0.3394, 0.6225, 0.391], ["Zr", 0.5905, 0.4751, 0.7382], ["O", 0.4638, 0.4454, 0.6641], ["O", 0.3564, 0.9425, 0.676], ["O", 0.37, 0.2422, 0.7644], ["O", 0.9168, 0.2506, 0.7599], ["O", 0.2228, 0.3721, 0.2419], ["Zr", 0.2487, 0.7772, 0.3008], ["O", 0.0798, 0.0598, 0.307], ["N", 0.336, 0.1033, 0.5247], ["N", 0.7872, 0.0669, 0.2425], ["Be", 0.7851, 0.6336, 0.6574], ["O", 0.1116, 0.9244, 0.5917], ["Zr", 0.9906, 0.0106, 0.4679], ["O", 0.3904, 0.3767, 0.452], ["N", 0.86, 0.9394, 0.4003], ["O", 0.0132, 0.5115, 0.3667], ["O", 0.1744, 0.3483, 0.7191], ["Zr", 0.8979, 0.0418, 0.7935], ["Be", 0.8427, 0.8013, 0.366], ["Be", 0.9783, 0.2582, 0.5677], ["O", 0.7673, 0.0738, 0.8511], ["N", 0.4942, 0.9406, 0.5856], ["O", 0.0801, 0.2169, 0.469], ["Be", 0.1923, 0.1618, 0.3457], ["O", 0.2039, 0.7462, 0.575], ["O", 0.7638, 0.6658, 0.7182], ["O", 0.6356, 0.7624, 0.5488], ["O", 0.6667, 0.9936, 0.3414], ["Zr", 0.9609, 0.9612, 0.6216], ["O", 0.737, 0.5734, 0.2667], ["Zr", 0.0503, 0.7693, 0.5284], ["N", 0.3764, 0.2264, 0.2685], ["N", 0.0799, 0.7982, 0.2795], ["O", 0.75, 0.9747, 0.6356], ["O", 0.7066, 0.0247, 0.7413], ["O", 0.2671, 0.517, 0.6387], ["O", 0.9244, 0.5458, 0.5747], ["O", 0.7088, 0.4687, 0.6551], ["Zr", 0.2307, 0.3055, 0.6401], ["Be", 0.3591, 0.8064, 0.5487], ["O", 0.5182, 0.1984, 0.4481], ["Be", 0.8678, 0.6364, 0.4414], ["O", 0.5949, 0.5219, 0.5693], ["Be", 0.2938, 0.3128, 0.2767], ["Be", 0.3645, 0.9214, 0.7812], ["O", 0.5094, 0.2574, 0.6055], ["O", 0.7752, 0.32, 0.8571], ["Be", 0.81, 0.5293, 0.5301], ["Be", 0.9404, 0.3451, 0.38], ["Zr", 0.8887, 0.0621, 0.3148], ["Be", 0.3798, 0.326, 0.3876], ["O", 0.698, 0.3712, 0.5266], ["O", 0.3858, 0.8053, 0.7517], ["Zr", 0.9332, 0.5985, 0.3047], ["O", 0.3619, 0.6491, 0.5349], ["O", 0.0902, 0.4081, 0.551], ["Be", 0.0843, 0.795, 0.4111], ["O", 0.3114, 0.631, 0.33], ["Be", 0.7914, 0.1904, 0.4809], ["Be", 0.3913, 0.1507, 0.3266], ["O", 0.3915, 0.3991, 0.8747], ["Zr", 0.6093, 0.0674, 0.2692], ["O", 0.2351, 0.1265, 0.6631], ["N", 0.4128, 0.9053, 0.2491], ["N", 0.0204, 0.1831, 0.6191], ["Be", 0.6301, 0.537, 0.3827], ["O", 0.6045, 0.6814, 0.8804], ["O", 0.6705, 0.6815, 0.3578], ["Zr", 0.5403, 0.9306, 0.6754], ["O", 0.8946, 0.9758, 0.541], ["Zr", 0.1719, 0.0513, 0.7438], ["Zr", 0.4678, 0.6051, 0.5934], ["O", 0.6311, 0.3129, 0.7585], ["O", 0.4398, 0.5249, 0.764], ["Zr", 0.6708, 0.3114, 0.395], ["O", 0.3022, 0.1397, 0.3794], ["Zr", 0.7061, 0.1891, 0.7935], ["O", 0.6283, 0.2292, 0.2226], ["Zr", 0.3301, 0.0047, 0.4478], ["O", 0.3536, 0.847, 0.484], ["Be", 0.2488, 0.8088, 0.7125], ["O", 0.2685, 0.3281, 0.3427], ["Zr", 0.32, 0.5977, 0.7222], ["Be", 0.0715, 0.3672, 0.7594], ["Zr", 0.7446, 0.3302, 0.6056], ["O", 0.7675, 0.38, 0.3185], ["Be", 0.022, 0.9029, 0.2892], ["N", 0.8405, 0.6807, 0.5058], ["Be", 0.0907, 0.572, 0.4228], ["N", 0.1036, 0.1355, 0.8079], ["O", 0.0293, 0.6489, 0.4551], ["N", 0.9557, 0.9705, 0.7154], ["O", 0.2128, 0.8951, 0.7637], ["Be", 0.5598, 0.4187, 0.6232], ["O", 0.9315, 0.7271, 0.3811], ["N", 0.1126, 0.917, 0.4616], ["O", 0.1658, 0.6527, 0.6902], ["O", 0.8169, 0.8305, 0.8046], ["O", 0.8237, 0.7454, 0.6137], ["Be", 0.3518, 0.7002, 0.4714], ["O", 0.6772, 0.1614, 0.6587], ["Zr", 0.3442, 0.0429, 0.603], ["Be", 0.7348, 0.6892, 0.5534], ["O", 0.4722, 0.7185, 0.4261], ["Zr", 0.48, 0.3091, 0.5154], ["O", 0.484, 0.069, 0.7969], ["N", 0.9836, 0.2603, 0.3399], ["O", 0.7243, 0.5054, 0.4217], ["O", 0.5313, 0.3922, 0.3553], ["O", 0.8569, 0.8402, 0.2967], ["O", 0.8308, 0.2895, 0.43], ["Zr", 0.6547, 0.8871, 0.408], ["N", 0.0819, 0.5618, 0.261], ["Be", 0.8444, 0.813, 0.7419], ["N", 0.1834, 0.4848, 0.7993], ["Zr", 0.1032, 0.5538, 0.6117], ["O", 0.2353, 0.8443, 0.3808], ["N", 0.2199, 0.5516, 0.4387], ["Zr", 0.604, 0.3573, 0.2702], ["Zr", 0.6801, 0.9632, 0.5549], ["O", 0.6933, 0.0263, 0.4705], ["H", 0.3458, 0.1655, 0.2337], ["H", 0.8432, 0.1087, 0.2072], ["H", 0.0882, 0.585, 0.2197], ["H", 0.3783, 0.8932, 0.2089], ["H", 0.1641, 0.5322, 0.8317], ["H", 0.794, 0.1206, 0.8868], ["H", 0.7618, 0.4005, 0.8592], ["H", 0.5805, 0.7362, 0.9038]]}, "definitions": "The barrier for holes is the channel's valence edge less the insulator's, and that for electrons is the insulator's conduction edge less the channel's. By our own rule, the glass's valence edge passes over one filled level for every 20 anions, which in oxides usually puts it 0.2 to 0.7 eV under the highest, and with nitrogen can put it further. Its conduction edge passes over up to as many empty levels that are spread over fewer than ten atoms.", "run_times": ["r²SCAN and HSE06 on the channel in our DFT code, 2 runs (3 to 12 atoms): 22 to 28 s each on 16 vCPUs (AMD EPYC, Intel Xeon).", "melt, quench and vibrations of the glass with PET-MAD, 6 runs (118 atoms): 1,727 to 2,788 s each on 4 vCPUs (AMD EPYC).", "r²SCAN relaxation of the glass in our DFT code, 6 runs (118 atoms): 115 to 285 s each on 16 vCPUs (AMD EPYC, Intel Xeon).", "levels of the glass in our DFT code, once with HSE06 and twice with dielectric-dependent PBE0, 6 runs (118 atoms): 166 to 316 s each on 16 vCPUs (AMD EPYC, Intel Xeon).", "melt and quench of the film with PET-MAD, 16 runs (144 atoms): 1,504 to 3,617 s each on 4 vCPUs (AMD EPYC, Intel Xeon).", "relaxation of the sheet on the film with PET-MAD and D3, 16 runs (180 atoms): 311 to 709 s each on 4 vCPUs (AMD EPYC, Intel Xeon).", "r²SCAN+rVV10 relaxation of the stack in our DFT code, 16 runs (180 atoms): 58 to 144 s each on 16 vCPUs (AMD EPYC, Intel Xeon)."]}